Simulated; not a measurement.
{"series": "Loss of Ph from AsPhZ2 as a radical, in the gas", "what_changes": "the ligand Z, which stays", "about": "These values are gathered from the members' own records, and the series may have further members that aren't given here. A pair of members is compared in the methods that have both. The methods disagree on it if two put it in opposite orders, each by more than any stated margin, and it's otherwise too close to tell if one is within that margin. Signs are counted likewise. A percentage is null where the mean size is within the margin. Agreement between methods doesn't show that they're right.", "quantities": [{"quantity": "the reaction's enthalpy at 298 K, in kJ/mol", "methods_and_checks": ["Single points, in Gaussian bases, on PBE0-D3(BJ) structures, with shared vibrational and spin–orbit terms. CCSD(T) is in a triple-zeta basis, with MP2's correction to quadruple zeta. A member may never have been made. The check that follows covers only the members that are marked as within it. On 36 measured main-group bond enthalpies (nearly all to H, halogens or alkyls, and none of them to Ga or In), ωB97M-V is off by a mean of 10 kJ/mol (3.1%), and passes the marks that were set beforehand."], "members": [{"member": "AsH2Ph (Z = H)", "ωB97M-V": 304.3, "PBE0-D3(BJ)": 299.3, "r²SCAN-D4": 280.9, "ωB97M(2)": 314.5, "CCSD(T)": 305.8}, {"member": "AsMe2Ph (Z = Me)", "ωB97M-V": 314.9, "PBE0-D3(BJ)": 307.1, "r²SCAN-D4": 288.7, "ωB97M(2)": 326.3, "CCSD(T)": 318.1}, {"member": "AsPh3 (Z = Ph)", "ωB97M-V": 308.7, "PBE0-D3(BJ)": 299.4, "r²SCAN-D4": 277.6, "ωB97M(2)": 320.1, "CCSD(T)": 311.1}, {"member": "AsPhCl2 (Z = Cl)", "ωB97M-V": 300.7, "PBE0-D3(BJ)": 293.6, "r²SCAN-D4": 276.1, "ωB97M(2)": 312.0, "CCSD(T)": 304.2}], "agreement": {"margin": 4.0, "all methods": {"on_each_member's_sign": {"agree": 4, "disagree": 0}, "on_each_pair's_order": {"agree": 3, "disagree": 0, "too_close_to_tell": 3}}, "PBE0-D3(BJ) against ωB97M-V": {"on_each_member's_sign": {"agree": 4, "disagree": 0}, "on_each_pair's_order": {"agree": 4, "disagree": 0, "too_close_to_tell": 2}, "mean_difference": -7.3, "mean_absolute_difference_as_percent_of_the_mean_size": 2.4, "mean_absolute_difference_in_changes_between_members_as_percent_of_their_mean_size": 28.9}, "r²SCAN-D4 against ωB97M-V": {"on_each_member's_sign": {"agree": 4, "disagree": 0}, "on_each_pair's_order": {"agree": 3, "disagree": 0, "too_close_to_tell": 3}, "mean_difference": -26.3, "mean_absolute_difference_as_percent_of_the_mean_size": 8.6, "mean_absolute_difference_in_changes_between_members_as_percent_of_their_mean_size": 52.6}, "ωB97M(2) against ωB97M-V": {"on_each_member's_sign": {"agree": 4, "disagree": 0}, "on_each_pair's_order": {"agree": 5, "disagree": 0, "too_close_to_tell": 1}, "mean_difference": 11.1, "mean_absolute_difference_as_percent_of_the_mean_size": 3.6, "mean_absolute_difference_in_changes_between_members_as_percent_of_their_mean_size": 7.9}, "CCSD(T) against ωB97M-V": {"on_each_member's_sign": {"agree": 4, "disagree": 0}, "on_each_pair's_order": {"agree": 5, "disagree": 0, "too_close_to_tell": 1}, "mean_difference": 2.65, "mean_absolute_difference_as_percent_of_the_mean_size": 0.9, "mean_absolute_difference_in_changes_between_members_as_percent_of_their_mean_size": 14.5}}}, {"quantity": "the length of the bond that breaks, in Å", "methods_and_checks": ["Relaxed in PBE0-D3(BJ), in the DFT code. On 33 measured gas-phase bond lengths, PBE0-D3(BJ) is off by a mean of 0.009 Å (0.5%), and passes the marks that were set beforehand."], "members": [{"member": "AsH2Ph (Z = H)", "PBE0-D3(BJ)": 1.954}, {"member": "AsMe2Ph (Z = Me)", "PBE0-D3(BJ)": 1.956}, {"member": "AsPh3 (Z = Ph)", "PBE0-D3(BJ)": 1.953}, {"member": "AsPhCl2 (Z = Cl)", "PBE0-D3(BJ)": 1.937}]}]}